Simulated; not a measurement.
{"property": "capture of carriers at a defect's level", "host": "monoclinic HfO₂", "formula": "HfO2", "space_group": "P2_1/c", "defect": "an interstitial H", "symbol": "H_i", "level": "(+1/0)", "series": ["Capture at the levels of H_i in monoclinic HfO₂", "Capture at the (+1/0) level of H_i in monoclinic HfO₂, alone and with a neighbouring defect", "Capture at the (+1/0) level of interstitials in monoclinic HfO₂", "Capture at the (+1/0) level of interstitial H, in several hosts"], "method": "Every value is calculated by DFT, and not measured, in our plane-wave PAW DFT code. Each is under its method's name: the screened hybrid HSE06; DD-r²SCAN, which is r²SCAN with a share of 1/ε∞ = 0.22 of unscreened exact exchange; the middle-range hybrid HISS; or plain r²SCAN, whose gap is too narrow. The cell has 144 sites, on r²SCAN's lattice, with one mean-value k-point and smooth cutoffs centred on 510 eV (HSE06 and HISS) and 540 eV (DD-r²SCAN and r²SCAN). Each charge's start came from a search of many sites, shapes and spins in r²SCAN and HSE06, on an earlier build. HSE06 relaxed those starts. To find two states that a downhill path joins, one charge's structure is then given the other charge and relaxed. Each method relaxed both states at those spins, and followed each along the line through the minima, with closed shells kept unpolarised. Lower electronic states were searched for at both minima's structures, and not at the other points. The points take a looser SCF tolerance than the default, which moved a test's energy by under 0.2 meV. Where the carrier leaves its orbital on the defect, the difference of the two curves is extended as a straight line. Levels have Kumagai and Oba's correction (Phys. Rev. B 89, 195205), and count from that method's own band edges. The ions beyond the cell are added, as a second vibration that a point charge displaces, to the relaxation energies, Huang–Rhys factors, light, barriers and cross-sections. Cross-sections follow Alkauskas, Yan and Van de Walle (Phys. Rev. B 90, 075202), on each method's anharmonic curves. All take HSE06's electron–phonon coupling with the bands within 26 meV of the edge, uncorrected for the cell's charge, and a point charge's Sommerfeld factor at HSE06's harmonic mean mass. That analysis is by our own code. There is no spin–orbit coupling, dispersion term, vibrational entropy or narrowing of the gap by vibrations.", "lab_check": {"result": "This kind missed most of the marks that were set before it was compared with measurements. Only its levels passed. The figures are HSE06's, mostly for Si, Ge and GaN, and no gate oxide or silicon nitride was checked.", "levels": "Passed in HSE06 and DD-r²SCAN, and missed in the other two. 55 of 57 were found, and missed by 0.13 eV on average (10% of the gap), and by up to 0.67. DD-r²SCAN's missed by 0.13, HISS's by 0.18 and r²SCAN's by 0.28. Differences within a host missed by 0.14 eV, which is 90% of their mean size, though those over 0.2 eV had the right sign in 93% of pairs. The only three in oxides (Ga₂O₃ and ZnO) were all about 0.4 eV too shallow (34 to 71% of their depth). HSE06's gaps of GaN and AlN are 8% too narrow, and the other hybrids' 5 to 16% too wide. Oxides' gaps may be further off.", "relaxation_energies": "Missed. 20 were too large by 0.17 eV on average (53% of the measured mean), as an offset and not a factor, and the other hybrids' were larger still. In GaN about 0.07 eV of that comes from how the measured ones are defined. Changes within a host were good to 28%, and those over 0.1 eV had the right sign in 96% of pairs. Ten phonon energies were 37% too low, largely as they leave out the ions beyond the cell.", "light": "Missed. All 16 energies were too low, by 0.45 eV on average (17%; DD-r²SCAN's missed by 12% and HISS's by 11%) and by up to 1.3 in ZnO, though changes over 0.2 eV within a host all had the right sign. Ten widths in GaN were within 11% on average, but their order was unreliable.", "cross_sections": "Missed badly. 30 of 44 got a value. The 16 that release under three times their relaxation energy were off by a median factor of 10, and by up to 10⁵. The other 14 were off by a median factor of about 6,000, and by up to 10¹⁰ or more, nearly all too low, as were all 7 at attractive centres.", "barriers": "Missed. The cross-sections' own had a value for only 11, which missed by 0.02 eV on average, or as much as their size. Of the 16 classical barriers on the curves, 8 were under 0.1 eV, and the rest were 0.12 to 2.3 eV. So a high barrier or a small cross-section here doesn't show that the real capture is slow."}, "known_error": "A random sample, of 69 levels of 25 defects, was repeated in HSE06 in a cell about twice as large, at one k-point. In gaps over 2 eV the levels moved by 0.3% of the gap on average, the relaxation energies by 1.5% of their mean and the barriers by 5% of theirs. In narrower gaps those were 1.3%, 7% and 27%, the last mostly in a few cases. Cross-sections typically moved under twofold, but at worst by over 10⁵ (in Ge). By the later, fuller set of those repeats, about one in nine distances between the minima, and one in seven Huang–Rhys factors, moved by 10% or more. Searching 26 crossings in all coordinates changed their barriers by about 20% of their mean, and lowered 5 by over 0.1 eV. In a small cell, VASP's HSE06 repeated 172 sums of the two relaxation energies to 0.3% of their mean in the wider gaps, and to 0.5% in the narrower. In one more it ended in another electronic state, and was 55% higher. A barrier that rests on an extended curve is rough. Searching 61 defects again, with three times the random moves, found a lower state at 7 of their 183 stable charges (4%).", "definitions": "Q is the mass-weighted distance along the straight line from the higher charge's minimum (x = 0) to the lower's (x = 1). A charge's relaxation energy is its energy at the other's structure above its own minimum. Its phonon energy is from the cell's curvature along Q about that minimum, and its Huang–Rhys factor counts the phonons in its relaxation. A barrier on the curves is the least classical energy at which the two states meet, with the carrier at its band's edge. Tunnelling or a crossing off the line can make a real activation energy far lower, and a repulsive centre's field adds to it. Marcus's is (released − λ)²/4λ, for the mean relaxation energy λ, where the two are within twofold. A capture is inverted if it releases more than the final charge's relaxation energy. Light's energies are vertical ones, between the level and that band's edge. They're given where they lie in the gap and both charges keep the carrier on the defect, and don't show that it glows. A width is at half height, for a Gaussian. It takes one vibration along the line for all those in the cell, and so is narrower than they would give wherever soft and stiff ones both take part. A cross-section is for direct capture by many phonons alone, into one final structure, and is the coefficient over √(3kT/m), with the density-of-states mass. It leaves out capture through excited or hydrogen-like states, other vibrations, Auger capture and light, so a real one can be far larger. The carrier is taken to be in its band, though many oxides trap holes by themselves. A host's atom between the sites, with an empty site beside it, has sometimes just swung aside by about 1 Å, with its bonds whole. A small v is a vacancy.", "notes_with_values_in_HSE06_unless_they_name_another_method": ["In this host HSE06 traps a hole with no defect, about 0.11 eV from its band's edge. So a defect binds one only by as much as its level is deeper than that.", "Some of these results are doubtful; see the notes after them."], "band_gap_eV": {"HSE06": 5.72, "DD-r²SCAN": 6.58, "HISS": 6.58, "r²SCAN": 4.59}, "level_above_valence_band_eV": {"HSE06": 5.47, "DD-r²SCAN": 5.99, "HISS": 6.23, "r²SCAN": 4.6}, "distance_between_the_minima_u½Å": {"HSE06": 2.31, "DD-r²SCAN": 2.47, "HISS": 2.44, "r²SCAN": 1.93}, "longest_move_of_an_atom_Å": {"HSE06": 0.19, "DD-r²SCAN": 0.2, "HISS": 0.2, "r²SCAN": 0.17}, "part_of_each_relaxation_energy_from_ions_beyond_the_cell_eV": 0.28, "states": [{"charge": 1, "net_spin_μB": 0, "structure_in_HSE06": "One H lies between the sites, with 1 O at 0.97 Å.", "relaxation_energy_eV": {"HSE06": 1.01, "DD-r²SCAN": 1.11, "HISS": 1.13, "r²SCAN": 0.78}, "phonon_energy_meV": {"HSE06": 33, "DD-r²SCAN": 33, "HISS": 34, "r²SCAN": 33}, "Huang_Rhys_factor": {"HSE06": 25.0, "DD-r²SCAN": 28.0, "HISS": 28.0, "r²SCAN": 18.0}}, {"charge": 0, "net_spin_μB": 1, "structure_in_HSE06": "One H lies between the sites, with 1 O at 0.98 Å.", "relaxation_is_a_rough_one_from_an_extended_curve_in": "HSE06, DD-r²SCAN, HISS and r²SCAN", "relaxation_energy_eV": {"HSE06": 0.75, "DD-r²SCAN": 0.88, "HISS": 0.91, "r²SCAN": 0.59}, "phonon_energy_meV": {"HSE06": 29, "DD-r²SCAN": 31, "HISS": 31, "r²SCAN": 22}, "Huang_Rhys_factor": {"HSE06": 19.0, "DD-r²SCAN": 23.0, "HISS": 23.0, "r²SCAN": 18.0}}], "electron_capture": {"reaction": "H_i(+1) + e⁻ → H_i(0)", "centre": "attractive", "energy_released_eV": {"HSE06": 0.25, "DD-r²SCAN": 0.59, "HISS": 0.35, "r²SCAN": -0.02}, "barrier_rests_on_an_extended_curve_in": "HSE06, DD-r²SCAN, HISS and r²SCAN", "barrier_on_the_curves_eV": {"HSE06": 0.09, "DD-r²SCAN": 0.03, "HISS": 0.09}, "Marcus's_barrier_eV": {"HSE06": 0.11, "DD-r²SCAN": 0.04, "HISS": 0.11, "r²SCAN": 0.18}, "absorbed_light_that_frees_the_carrier_eV": {"HSE06": 1.26, "DD-r²SCAN": 1.71, "HISS": 1.48, "r²SCAN": 0.76}, "doubts_on_the_cross_section": "A value over 2.7e-14 cm² passes what s-wave scattering allows at 300 K, so it only shows that the capture is very fast.", "direct_multiphonon_cross_section_at_300_K_cm²": {"HSE06": 6.4e-14, "DD-r²SCAN": 7.9e-13, "HISS": 5.9e-14, "r²SCAN": 2.2e-15}, "its_range_among_the_hybrids_in_decades": 1.1, "in_HSE06": {"coupling_eV_per_u½Å": 0.1, "coupling_taken_at": "H_i(0)", "Sommerfeld_factor_at_300_K": 10.0, "coefficient_at_300_K_cm³_per_s": 6e-07, "cross_section_cm²": {"150 K": 4.9e-14, "450 K": 7.7e-14}, "its_activation_energy_near_300_K_eV": 0.01}}, "hole_capture": {"reaction": "H_i(0) + h⁺ → H_i(+1)", "centre": "neutral", "energy_released_eV": {"HSE06": 5.47, "DD-r²SCAN": 5.99, "HISS": 6.23, "r²SCAN": 4.6}, "barrier_on_the_curves_eV": {"HSE06": "over 2.5", "DD-r²SCAN": "over 2.5", "HISS": "over 2.5", "r²SCAN": "over 2.5"}, "Marcus's_barrier_eV": {"HSE06": "over 2.5", "DD-r²SCAN": "over 2.5", "HISS": "over 2.5", "r²SCAN": "over 2.5"}, "emitted_light_eV": {"HSE06": 4.46, "DD-r²SCAN": 4.87, "HISS": 5.1, "r²SCAN": 3.82}, "its_width_at_0_K_eV": {"HSE06": 0.54, "DD-r²SCAN": 0.55, "HISS": 0.56, "r²SCAN": 0.52}, "doubts_on_the_cross_section": "In HSE06 the capture releases over three times its relaxation energy, where one vibration gives far too little, and other routes usually take over.", "direct_multiphonon_cross_section_at_300_K_cm²": {"HSE06": "under 1e-24", "DD-r²SCAN": "under 1e-24", "HISS": "under 1e-24", "r²SCAN": "under 1e-24"}, "in_HSE06": {"coupling_eV_per_u½Å": 0.0095, "coupling_taken_at": "H_i(0)", "Sommerfeld_factor_at_300_K": 1.0}}, "agreement_between_methods": {"the_level_lies": {"in the gap's upper half": "HSE06, DD-r²SCAN and HISS", "outside the gap": "r²SCAN"}, "the_lower_barrier_on_the_curves_is": {"the electron's": "HSE06, DD-r²SCAN, HISS and r²SCAN"}, "the_electron's_capture_is": {"not inverted": "HSE06, DD-r²SCAN, HISS and r²SCAN"}, "the_hole's_capture_is": {"inverted": "HSE06, DD-r²SCAN, HISS and r²SCAN"}, "range_of_λ_among_the_hybrids_as_percent_of_its_mean": 15}, "atoms_in_HSE06": {"orbital_that_takes_the_carrier": "By Löwdin's projections at x = 0.5 and one k-point, which can make like atoms differ, it has 31% on Hf1 (mostly d), 15% on Hf5 (mostly d), 8% on Hf4 (mostly d) and 6% on Hf6 (mostly d), and 11% on the half of the atoms that is furthest from the defect.", "bonds_and_near_distances_that_change_most_Å_from_+1_to_0": ["Hf1–Hf5 3.35 → 3.19", "O10–Hf6 2.258 → 2.119", "Hf1–O8 2.118 → 2.204", "O10–Hf1 2.070 → 2.134", "Hf1–O9 2.177 → 2.235", "Hf5–O12 2.020 → 2.070", "Hf5–O11 2.116 → 2.162"], "columns": "atom | place at x = 0, in Å from the defect's middle | move to x = 1, in Å | moments at x = 0 and 1, in μB | Bader charges likewise", "nearest_atoms": ["H1 | 0.00 0.00 0.00 | -0.05 -0.02 -0.03 | 0.00 0.01 | 0.60 0.60", "O1 | -0.36 0.77 0.48 | -0.01 -0.02 0.00 | 0.00 0.01 | -1.33 -1.34", "O2 | -0.96 -1.61 -0.37 | 0.08 0.03 -0.06 | 0.00 0.03 | -1.37 -1.38", "O3 | 1.37 -1.27 1.32 | 0.01 -0.01 0.00 | 0.00 0.00 | -1.41 -1.42", "Hf1 | -2.31 -0.21 0.35 | -0.02 -0.08 0.04 | 0.00 0.34 | 2.76 2.50", "O4 | 1.81 -1.18 -1.28 | 0.02 0.00 -0.01 | 0.00 0.00 | -1.42 -1.42", "Hf2 | 0.33 0.23 2.58 | -0.01 0.00 -0.01 | 0.00 0.01 | 2.77 2.76", "Hf3 | 0.82 2.52 -0.13 | -0.02 -0.02 0.01 | 0.00 0.00 | 2.78 2.77", "O5 | 0.03 1.79 -1.99 | 0.00 -0.01 0.00 | 0.00 0.00 | -1.36 -1.36", "O6 | 1.81 1.40 1.53 | 0.00 0.00 0.00 | 0.00 0.00 | -1.41 -1.41", "O7 | -1.43 -0.80 2.22 | -0.01 0.00 0.01 | 0.00 0.01 | -1.37 -1.38", "O8 | -2.81 1.28 -1.06 | -0.01 -0.01 -0.01 | 0.00 0.01 | -1.41 -1.41", "O9 | -3.22 1.36 1.54 | -0.02 0.02 0.01 | 0.00 0.01 | -1.41 -1.41", "O10 | -3.77 -1.31 1.34 | -0.16 0.04 0.09 | 0.00 0.06 | -1.40 -1.45", "Hf4 | -2.58 -2.33 2.97 | -0.02 0.00 -0.02 | 0.00 0.09 | 2.78 2.72", "Hf5 | -4.40 -2.79 -0.09 | 0.07 0.04 0.02 | 0.00 0.18 | 2.77 2.65", "Hf6 | -4.83 0.27 2.55 | 0.00 0.01 0.01 | 0.00 0.04 | 2.77 2.75", "O11 | -5.12 -3.41 -1.98 | 0.01 0.00 0.01 | 0.00 0.00 | -1.36 -1.36", "O12 | -5.55 -4.29 0.63 | 0.02 0.01 0.00 | 0.00 0.00 | -1.36 -1.36"]}, "curves_in_HSE06": {"columns": "x | Q in u½Å | the cell's energy in eV above its own minimum, of H_i(+1) | of H_i(0). Brackets mark a point that the curve leaves out, as one charge's electrons are changing their state there or before it, and a dash one that wasn't obtained.", "points": ["-1.94 | -4.49 | 2.599 | (2.714)", "-1.42 | -3.28 | 1.398 | (1.545)", "-0.92 | -2.14 | 0.597 | (0.771)", "-0.44 | -1.02 | 0.138 | (0.331)", "0.00 | 0.00 | 0.000 | (0.191)", "0.25 | 0.58 | 0.045 | (0.177)", "0.50 | 1.16 | 0.179 | 0.109", "0.75 | 1.73 | 0.405 | 0.032", "1.00 | 2.31 | 0.724 | 0.000", "1.54 | 3.56 | 1.730 | 0.180", "1.97 | 4.55 | 2.851 | 0.618", "2.43 | 5.61 | 4.370 | 1.411", "2.91 | 6.72 | 6.286 | 2.608"]}, "host_crystal": {"primitive_cell_Å": ["5.1136 0.0000 -0.0068", "0.0000 5.1816 0.0000", "-0.8647 0.0000 5.2237"], "supercell_matrix": [[-1, 2, -1], [1, 2, 1], [2, -1, -1]], "nearest_image_Å": 12.4, "means_over_directions_in_r²SCAN": {"optical_permittivity": 4.55, "static_permittivity": 17.6, "mean_longitudinal_optical_phonon_meV": 83}, "masses_of_one_band_and_valley_in_HSE06": {"electron": {"density_of_states": 1.6, "harmonic_mean": 1.3}, "hole": {"density_of_states": 3.1, "harmonic_mean": 2.7}}}, "notes_on_the_results": {"notes_with_values_in_HSE06_unless_they_name_another_method": ["This H_i(0) lies 0.02 eV above the lowest that was found at that charge. The level between the two charges' lowest states is at 5.45 eV from the valence band's edge.", "H_i(0) is never the lowest charge (a negative U), by at least 1.38 eV: +1 and -1 are equal at 4.07 eV from the valence band's edge.", "In r²SCAN the level lies outside the gap, so one of the two charges would give up its carrier to a band."]}, "run_times": ["HSE06 relaxation and search for lower electronic states in our DFT code, 3 runs (145 atoms): 28 to 45 s each on one H200.", "HSE06 in our DFT code: both charges' relaxations, the points of both curves, and the searches for lower electronic states (145 atoms): 231 s on one H200.", "HSE06 relaxation of the perfect supercell, and band edges in the primitive cell, in our DFT code (144 atoms): 19 s on one H200.", "HSE06 electron–phonon couplings with the band edges in our DFT code (145 atoms): 106 s on one H200.", "DD-r²SCAN in our DFT code: both charges' relaxations, the points of both curves, and the searches for lower electronic states (145 atoms): 289 s on one H100.", "DD-r²SCAN relaxation of the perfect supercell, and band edges in the primitive cell, in our DFT code (144 atoms): 17 s on one H200.", "HISS in our DFT code: both charges' relaxations, the points of both curves, and the searches for lower electronic states (145 atoms): 288 s on one H100.", "HISS relaxation of the perfect supercell, and band edges in the primitive cell, in our DFT code (144 atoms): 49 s on one H200.", "r²SCAN in our DFT code: both charges' relaxations, the points of both curves, and the searches for lower electronic states (145 atoms): 654 s on 32 vCPUs (AMD EPYC).", "r²SCAN relaxation of the perfect supercell, and band edges in the primitive cell, in our DFT code (144 atoms): 20 s on 32 vCPUs (AMD EPYC)."]}